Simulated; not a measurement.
{"formula": "SrCu5P2", "space_group": "Immm", "property": "electric field gradients and quadrupole couplings", "method": {"name": "r²SCAN", "program": "dft", "known_error": "In our tests on 74 crystals, 83 quadrupole couplings of various elements lay typically 10% from the measured ones, and within 25% four times in five, though small ones can be far off."}, "notes": ["The gradients are for atoms at rest. Vzz is the tensor's principal value of largest size. A coupling is the size of eQVzz/h, for the isotope's tabulated quadrupole moment Q (Stone, IAEA, INDC(NDS)-0833, 2021). A site's number counts its element's sites in the structure's order."], "caution": "Some of these results are doubtful; see the notes after them.", "structure": {"cell": {"a": 3.942, "b": 6.665, "c": 9.112}, "sites": [["Sr", "2a", 0, 0, 0], ["Cu", "2d", 0.5, 0, 0.5], ["Cu", "8l", 0, 0.181, 0.349], ["P", "4j", 0.5, 0, 0.253]], "relaxed_in": "r²SCAN", "starting_structure": "a calculated one from the Alexandria database"}, "values": {"sites": {"Sr": {"Vzz_1e21_V_per_m2": 1.97, "asymmetry": 0.39, "isotope": "87Sr", "quadrupole_coupling_size_MHz": 14.5, "highest_NQR_line_MHz": 2.39}, "Cu1": {"Vzz_1e21_V_per_m2": 4.65, "asymmetry": 0.16, "Vzz_axis": "along b", "isotope": "63Cu", "quadrupole_coupling_size_MHz": 24.7, "highest_NQR_line_MHz": 12.4}, "Cu2": {"Vzz_1e21_V_per_m2": -2.0, "asymmetry": 0.01, "Vzz_axis": "towards a neighbouring Cu", "isotope": "63Cu", "quadrupole_coupling_size_MHz": 10.6, "highest_NQR_line_MHz": 5.31}, "P": {"Vzz_1e21_V_per_m2": 0.65, "asymmetry": 0.32}}}, "ground_state": {"method": "r²SCAN", "program": "dft", "energy_above_hull_meV_per_atom": 57, "magnetic_order": "none"}, "notes_on_the_results": {"notes": ["By Löwdin's projections, Cu1's d orbitals hold 9.73 electrons, and dxy + dx²−y² − (dxz + dyz)/2 − dz² is −0.07, with z along the axis of Vzz; Cu2's d orbitals hold 9.74 electrons, and dxy + dx²−y² − (dxz + dyz)/2 − dz² is +0.05, with z along the axis of Vzz. These counts move charge from anions to cations, so they compare only between sites with like neighbours, and to about 0.03 electron. A positive imbalance makes Vzz more positive, but uneven p orbitals, which aren't counted, often outweigh it.", "At Sr and P, a coarser mesh of k-points may change the gradient by up to a quarter, or by 0.04 × 10²¹ V/m² where it is small."]}, "run_times": {"this_property": ["r²SCAN single point with electric field gradients, 2 runs (8 atoms): 14 s (1,728 k-points) and 27 s (3,600 k-points) on 16 vCPUs (AMD EPYC).", "r²SCAN single point (8 atoms, 864 k-points): 30 s on 4 vCPUs (AMD EPYC).", "Together these used 13 vCPU-minutes."]}}